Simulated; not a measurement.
{"formula": "Ru2TiSn", "space_group": "Fm-3m", "property": "point defect", "of": {"defect": "Sn vacancy"}, "method": {"name": "DD-RSH-CAM supercell at one k-point, with the atoms held where r²SCAN left them after a search in PBEsol, and corrected for its size", "program": "VASP 6.6.1, with our DFT code for the band gap and the permittivities, and pydefect 0.10.1 for the correction"}, "notes": ["The remaining notes are on the crystal's structure and ground state.", "In an intermetallic compound, boride, carbide or silicide of a transition metal, the gap in r²SCAN can be too wide as well as too narrow."], "caution": "Some of these results are doubtful; see the notes after them.", "structure": {"cell": {"a": 6.252}, "sites": [["Ru", "8c", 0.25, 0.25, 0.25], ["Ti", "4a", 0, 0, 0], ["Sn", "4b", 0.5, 0.5, 0.5]], "relaxed_in": "r²SCAN", "starting_structure": "a calculated one from the Materials Cloud three-dimensional crystals database, as copied in the data set Massive Atomic Diversity"}, "values": {"host_band_gap_eV": 0.42, "stable_charges": null, "transition_levels": [{"charges": "0/-1", "above_valence_band_eV": null, "below_conduction_band_eV": null}, {"charges": "-1/-2", "above_valence_band_eV": null, "below_conduction_band_eV": null}, {"charges": "-2/-3", "above_valence_band_eV": null, "below_conduction_band_eV": null}, {"charges": "-3/-4", "above_valence_band_eV": null, "below_conduction_band_eV": null}]}, "ground_state": {"method": "r²SCAN", "program": "our DFT code", "energy_above_hull_meV_per_atom": 0, "magnetic_order": "none"}, "notes_on_the_results": {"notes": ["Those differ slightly, which adds to the error of any difference between the runs, and can by itself fail a check.", "Charges from +2 to −4 were calculated, in a supercell of 52 atoms whose images lie 9.9 Å apart. There, at one mean-value k-point, away from Γ, VASP relaxed ten defect structures with PBEsol, and then, with r²SCAN, the best at each charge that the defect held. A relaxation stops, often at its first step in the second functional, once it is predicted to gain under 4 meV more in the first or 8 meV in the second, and that gain is counted. One that runs out of steps may have up to 50 meV left. The size correction (after Kumagai and Oba) uses a static permittivity of 58, from our DFT code's perturbation theory with r²SCAN. That functional gives this crystal a direct gap of only 0.23 eV, so the permittivity is a rough one, from a coarse k-mesh that avoids the points of high symmetry.", "VASP then ran DD-RSH-CAM on one of the defect's structures and on the perfect cell, with the atoms held. Those are the states that were stable in r²SCAN or might become so, and the hybrid hasn't tested any other charge. The valence-band top is the perfect cell's highest level, moved by r²SCAN's step from its k-point to the true top, and the gap of 0.4 eV is DD-RSH-CAM's by our DFT code. These values leave out spin–orbit coupling, which hardly changes the ground state's gap. DD-RSH-CAM's share of exact exchange falls from 100% at short range to 3% at long range, which is the inverse of the crystal's electronic permittivity, and is half way between at 0.3 Å. Where a band edge is made of d levels whose shell isn't full, DD-RSH-CAM's gap can be far too wide: by 1 to 3 eV in the monoxides from MnO to NiO (Liu et al., 2020, J. Phys.: Condens. Matter 32, 015502). In our tests it is 0.7 eV too wide in TiO₂, whose shell is empty, and in LiCoO₂, whose cobalt has no moment, it is 6.5 eV where HSE06 gives 4.2.", "As the Fermi level rises through the gap, the defect's charge seems to go from 0 to −1, then −2, then −3, then −4. (0/−1) isn't settled: at a charge of 0, a further hole may well be held like the one before it, but this method can't show by how much. (−1/−2) isn't settled: at a charge of −1, a further hole may well be held like the one before it, but this method can't show by how much. (−2/−3) isn't settled: at a charge of −2, a further hole may well be held like the one before it, but this method can't show by how much. (−3/−4) isn't settled: at a charge of −3, its hole might trap itself in so polar a crystal, and no distortion that would trap it was calculated. It isn't known whether the defect can turn positive.", "Counting from the valence-band top, the study from r²SCAN's energies, in HSE06's gap of 0.7 eV, has (0/−1) not settled; (−1/−2) not settled; (−2/−3) not settled; (−3/−4) not settled. Not all of that study's levels are settled.", "At a charge of −4, its 8 nearest Ru (at first 2.71 Å away) move about 0.05 Å inwards, and its 6 nearest Ti (at first 3.13 Å away) move about 0.1 Å inwards."], "on_the_method": {"known_error": "This sort of defect wasn't checked systematically, but donors' levels deeper than 0.1 eV were 0.4 eV from measured ones on average, and anion vacancies' 0.2 eV."}}, "run_times": {"this_property": ["Our DFT code, r²SCAN DFPT permittivity and Born charges with their ground state (4 atoms, 9×9×9 k-mesh, 22×22×22 k-mesh for the density and further k-points of its own for the field's response): 58 s on 4 vCPUs (AMD EPYC).", "Our DFT code, RPA@r²SCAN dielectric matrix at one q-point with its ground state (4 atoms, 2×2×2 k-mesh, 548 empty bands, 150 eV screening cutoff): 6 s on 4 vCPUs (AMD EPYC).", "Our DFT code, DD-RSH-CAM single point (4 atoms, 6×6×6 k-mesh): 15 s on 16 vCPUs (AMD EPYC).", "Our DFT code, DD-RSH-CAM's screened stand-in single point with band energies (4 atoms, 6×6×6 k-mesh, bands at 2 k-points): 28 s on 16 vCPUs (AMD EPYC).", "Our DFT code, r²SCAN single point (4 atoms, 5×5×5 k-mesh): 4 s on 4 vCPUs (Intel Xeon Platinum 8259CL).", "Our DFT code, HSE06 single point (4 atoms, 6×6×6 k-mesh): 9 s on 16 vCPUs (AMD EPYC).", "Our DFT code, HSE06 single point with band energies (4 atoms, 6×6×6 k-mesh, bands at 2 k-points): 22 s on 16 vCPUs (AMD EPYC).", "Our DFT code, r²SCAN single point with band energies (4 atoms, 7×7×7 k-mesh, bands at 4 k-points): 4 s on 4 vCPUs (AMD EPYC).", "Our DFT code, r²SCAN DFPT permittivity and Born charges with their ground state (4 atoms, 5×5×5 k-mesh): 42 s on 4 vCPUs (AMD EPYC).", "Our DFT code, r²SCAN DFPT Γ-point phonons with their ground state (4 atoms, 5×5×5 k-mesh): 69 s on 4 vCPUs (AMD EPYC).", "pydefect, finite-size charge corrections, 10 runs: 2 to 4 s each on 4 vCPUs, summing to 25 s.", "Its runs, timed or not, include those on the perfect crystal, and the semilocal search for the defect's structures."]}}